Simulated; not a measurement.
{"formula": "Sr2CaAg3", "space_group": "P-3m1", "property": "orbital make-up of the electronic states", "method": {"name": "r²SCAN, with Löwdin's projections of the states", "program": "our DFT code", "known_error": "In our tests on 61 crystals, our DFT code and VASP agreed within 0.05 eV on a centre and 1 point on a share nine times in ten, but another choice of orbitals often changes a share by 10 to 60% of itself, and typically moves a centre by 0.1 eV, or by 0.3 for an early metal's d and 0.7 for a metal's p."}, "notes": ["Our DFT code projects the states on free atoms' orbitals, made orthogonal by Löwdin's method, and our own script averages over energy, so counts and shares are approximate.", "A shell's centre is the mean energy of the middle 80% of its filled states, over all its element's atoms, and its marks are the means around their 10% and 90% points. Its count includes its share of the bonds, so a formally empty shell has one too.", "Energies are from the Fermi level, and states are counted down to −12 eV. A shell may have gaps between its marks, so its centre is a mean and needn't be a level. Weight in a distant band can pull a mark far out, and the centre too.", "Densities of states are of both spins, and are converged to about 5%, except beside narrow peaks and in dips. Those at the Fermi level are averaged over about 0.1 eV, so beside a steep edge they take in its tail.", "The rest of the states lies in shells that aren't named, such as most elements' outer s, or in no orbital, as between the atoms. Most metals' empty p shells aren't projected on, so their neighbours' counts and shares take in part of that weight.", "The empty d shells of Sr and Ca are projected on for the shares, and not for the counts.", "The d shells of Sr and Ca are wide enough to take in part of the neighbours' states, so their weight at the Fermi level can be too high."], "values": {"filled_shells": {"Ag 4d": {"electrons_per_atom": 9.9, "centre_eV": -4.96, "lower_mark_eV": -5.2, "upper_mark_eV": -4.7}}, "states_at_the_fermi_level_per_eV_per_atom": 0.8, "mean_states_per_eV_per_atom_in_ranges_from_the_fermi_level": {"−1.5 to 0 eV": 0.34, "−0.3 to 0 eV": 0.7, "0 to 0.3 eV": 0.83, "0 to 1.5 eV": 0.65}, "shares_at_the_fermi_level_percent": {"Sr 4d": 47, "Ca 3d": 16, "Ag 4d": 2, "the rest": 35}, "states_at_the_fermi_level_per_eV_per_atom_of_its_element": {"Sr 4d": 1.13, "Ca 3d": 0.76, "Ag 4d": 0.034}}, "structure": {"cell": {"a": 5.418, "c": 13.293}, "sites": [["Sr", "1a", 0, 0, 0], ["Sr", "1b", 0, 0, 0.5], ["Sr", "2d", "1/3", "2/3", 0.1714], ["Ca", "2d", "1/3", "2/3", 0.6642], ["Ag", "2c", 0, 0, 0.2555], ["Ag", "2d", "1/3", "2/3", 0.418], ["Ag", "2d", "1/3", "2/3", 0.9096]], "relaxed_in": "r²SCAN", "starting_structure": "a calculated one from the Alexandria database"}, "ground_state": {"method": "r²SCAN", "program": "our DFT code", "energy_above_hull_meV_per_atom": 63, "magnetic_order": "none"}, "notes_on_the_results": {"notes": ["Within 1.5 eV of the Fermi level the density of states, per eV and atom and averaged over about 0.1 eV, is highest (0.85) at +0.15 eV. Within 1.5 eV of the Fermi level it is lowest (0.19) at −1.05 eV."]}, "run_times": {"this_property": ["Our DFT code, r²SCAN single point with density of states, 2 runs (12 atoms, 192 k-points, 980-point k-mesh for the density of states): 15 to 44 s each on 16 vCPUs.", "Of these, the runs added for the analysis of the shells (methods run: r²SCAN) used 4.0 vCPU-minutes.", "Of these, the runs added for the analysis of the Fermi level (methods run: r²SCAN) used 12 vCPU-minutes.", "A calculation may also rest on runs that weren't added for it."]}}